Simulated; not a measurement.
{"formula": "Co3InB", "space_group": "Pm-3m", "property": "orbital make-up of the electronic states", "method": {"name": "r²SCAN, with Löwdin's projections of the states", "program": "our DFT code", "known_error": "In our tests on 61 crystals, our DFT code and VASP agreed within 0.05 eV on a centre and 1 point on a share nine times in ten, but another choice of orbitals often changes a share by 10 to 60% of itself, and typically moves a centre by 0.1 eV, or by 0.3 for an early metal's d and 0.7 for a metal's p."}, "notes": ["Our DFT code projects the states on free atoms' orbitals, made orthogonal by Löwdin's method, and our own script averages over energy, so counts and shares are approximate.", "A shell's centre is the mean energy of the middle 80% of its filled states, over all its element's atoms, and its marks are the means around their 10% and 90% points. Its count includes its share of the bonds, so a formally empty shell has one too.", "Energies are from the Fermi level, and states are counted down to −12 eV, or −17 for In 5s, In 5p and B 2p. A shell may have gaps between its marks, so its centre is a mean and needn't be a level. Weight in a distant band can pull a mark far out, and the centre too.", "Densities of states are of both spins, and are converged to about 5%, except beside narrow peaks and in dips. Those at the Fermi level are averaged over about 0.1 eV, so beside a steep edge they take in its tail.", "The rest of the states lies in shells that aren't named, such as most elements' outer s, or in no orbital, as between the atoms. Most metals' empty p shells aren't projected on, so their neighbours' counts and shares take in part of that weight.", "These states are calculated without spin–orbit coupling, which would split In 5p.", "The remaining notes are on the crystal's structure and ground state.", "r²SCAN puts the magnetic metals Cr, Fe and Co too low in energy beside many of their compounds, so one that has been made can seem unstable, most of all where that element is among its competing phases.", "r²SCAN can give a metal moments that are too large, or that the real one lacks, and can choose the wrong order."], "caution": "The crystal's structure or ground state is in some doubt; see the notes after the results.", "values": {"filled_shells": {"Co 3d": {"electrons_per_atom": 7.9, "centre_eV": -2.08, "lower_mark_eV": -4.4, "upper_mark_eV": -0.7}, "In 5s": {"electrons_per_atom": 1.2, "centre_eV": -6.56, "lower_mark_eV": -8.5, "upper_mark_eV": -3.7}, "In 5p": {"electrons_per_atom": 2.3, "centre_eV": -3.71, "lower_mark_eV": -8.0, "upper_mark_eV": -1.8}, "B 2p": {"electrons_per_atom": 2.7, "centre_eV": -4.52, "lower_mark_eV": -7.0, "upper_mark_eV": -2.1}}, "states_at_the_fermi_level_per_eV_per_atom": 0.38, "mean_states_per_eV_per_atom_in_ranges_from_the_fermi_level": {"−1.5 to 0 eV": 1.27, "−0.3 to 0 eV": 0.35, "0 to 0.3 eV": 0.44, "0 to 1.5 eV": 0.56}, "shares_at_the_fermi_level_percent": {"Co 3d": 90, "In 5p": 4, "B 2p": 3, "In 5s": 1, "the rest": 3}, "states_at_the_fermi_level_per_eV_per_atom_of_its_element": {"Co 3d": 0.58, "In 5s": 0.018, "In 5p": 0.068, "B 2p": 0.051}}, "structure": {"cell": {"a": 3.864}, "sites": [["Co", "3c", 0, 0.5, 0.5], ["In", "1a", 0, 0, 0], ["B", "1b", 0.5, 0.5, 0.5]], "relaxed_in": "r²SCAN", "starting_structure": "a calculated one from the Alexandria database"}, "ground_state": {"method": "r²SCAN", "program": "our DFT code", "energy_above_hull_meV_per_atom": 149, "magnetic_order": "antiferromagnetic", "kind_of_order_is_decided_in_this_method": false}, "notes_on_the_results": {"notes": ["Within 1.5 eV of the Fermi level the density of states, per eV and atom and averaged over about 0.1 eV, is highest (2.53) at −0.75 eV. It stays above half of that from −1.38 to −0.53 eV. Within 1.5 eV of the Fermi level it is lowest (0.30) at +1.45 eV.", "The remaining notes are on the crystal's structure and ground state.", "The magnetic order is undecided, since the lowest states are too close to rank with confidence.", "In its magnetic order, a distortion strains the crystal by up to 0.8%, which is averaged out in the structure that is given."]}, "run_times": {"this_property": ["Our DFT code, r²SCAN single point with density of states (10 atoms, 405 k-points, 2,601-point k-mesh for the density of states, spin-polarised): 15 s on 16 vCPUs (AMD EPYC)."]}}